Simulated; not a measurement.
{"formula": "Ag", "space_group": "Fm-3m", "property": "the elastic constants, and the bulk, shear and Young's moduli, in a hybrid", "method": {"name": "small strains in a hybrid, starting from the crystal as relaxed in r²SCANh", "program": "dft", "run_in": "r²SCANh", "as_run": ["The DFT code strained the relaxed crystal in r²SCANh. Its stresses are corrected for a coarse k-mesh by runs of r²SCAN. r²SCAN has next to no gap there, so that correction is rough. With unscreened exchange a metal's shear constants may be further off."], "in_general": "The crystal is strained slightly along each independent direction, in the hybrid that relaxed it and its own magnetic order. Each cell's atoms are relaxed on a coarse k-mesh, and r²SCAN's change of stress on a fine one corrects for that, except in a magnetic or correlated insulator, or where a strain nearly closes r²SCAN's gap. The moduli are Hill's means at 0 K. The DFT code relaxes the crystal and each strained cell's atoms, and gives the stresses. Our own scripts combine them and fit the constants."}, "caution": "Some of these results are doubtful; see the notes after them.", "values": {"bulk_modulus_in_GPa": 100, "shear_modulus_in_GPa": 28, "Young's_modulus_in_GPa": 77}, "structure": {"cell": {"a": 4.109}, "sites": [["Ag", "4a", 0, 0, 0]], "relaxed_in": "r²SCANh", "starting_structure": "a measured one from the Crystallography Open Database"}, "notes_on_the_results": {"notes": ["The DFT code strained the relaxed crystal in r²SCANh. Its stresses are corrected for a coarse k-mesh by runs of r²SCAN. r²SCAN has next to no gap there, so that correction is rough. With unscreened exchange a metal's shear constants may be further off.", "Elastic constants in GPa (atoms relaxed under strains of about 2%): C₁₁ = 119, C₁₂ = 90.5, C₄₄ = 44.4.", "A polycrystal, by Hill's mean: bulk modulus 99.9 GPa, shear modulus 28.1 GPa, Young's modulus 77.1 GPa, Poisson's ratio 0.37. The crystal is so anisotropic that the mean is only a rough guide, since Reuss's and Voigt's bounds put the shear modulus between 23.9 and 32.3 GPa.", "With 4,096 k-points on the coarse mesh in place of 2,744, the bulk and shear moduli are 100 and 30.0 GPa, and single strains' stiffnesses move by up to 15%.", "Held at the hybrid's lattice and not its own, and with its atoms relaxed, r²SCAN gives a bulk modulus of 102 GPa and a shear modulus of 28.9 GPa."], "on_the_method": {"caveats": ["With 4,096 k-points on the coarse mesh in place of 2,744, the bulk and shear moduli are 100 and 30.0 GPa, and single strains' stiffnesses move by up to 15%."]}}, "run_times": {"this_calculation": ["r²SCAN relaxation in a fixed cell for the elastic constants (1 atom, 28×28×28 k-mesh, 1 step): 5 s on 4 vCPUs (AMD EPYC).", "r²SCAN relaxation in a fixed cell for the elastic constants, 2 runs (1 atom, 28×28×28 k-mesh, 1 step): 5 to 7 s each on 16 vCPUs (AMD EPYC).", "r²SCANh relaxation in a fixed cell for the elastic constants, 2 runs (1 atom, 14×14×14 k-mesh, 1 step): 64 to 70 s each on 16 vCPUs (AMD EPYC).", "r²SCAN single point for the elastic constants, 6 runs (1 atom): from 2 s (14×14×14 k-mesh) to 9 s (28×28×28 k-mesh) on 4 vCPUs (AMD EPYC), summing to 27 s.", "r²SCANh single point for the elastic constants, 2 runs (1 atom, 16×16×16 k-mesh): 63 to 74 s each on 16 vCPUs (AMD EPYC).", "Together these used 78 vCPU-minutes."]}}